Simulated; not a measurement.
{"formula": "Cs2Cd(SeO3)2", "space_group": "R-3m", "property": "lattice thermal conductivity", "of": {"temperature_K": 600}, "method": {"name": "the phonons' Boltzmann equation with three-phonon, four-phonon and isotope scattering, and wave-like tunnelling between branches, on forces from r²SCAN", "program": "The DFT code, phono3py 4.13 and FourPhonon 1.3, with our own scripts for the force constants", "known_error": "In our tests near 300 K, some in PBEsol, crystals that were too anharmonic for this method or had imaginary modes came out at 0.3 to 4 times the measured value."}, "notes": ["Wavevectors q are in the reciprocal axes of the conventional cell.", "The remaining notes are on the crystal's structure and ground state.", "The gap in r²SCAN is typically 20 to 30% too narrow, by our tests."], "caution": "Some of these results are doubtful; see the notes after them.", "values": {"conductivity_W_per_m_K": null}, "structure": {"cell": {"a": 5.837, "c": 20.978}, "sites": [["Cs", "6c", 0, 0, 0.1993], ["Cd", "3a", 0, 0, 0], ["Se", "6c", 0, 0, 0.3694], ["O", "18h", 0.1527, 0.8473, 0.5962]], "relaxed_in": "r²SCAN", "starting_structure": "a measured one from the Crystallography Open Database"}, "ground_state": {"method": "r²SCAN", "program": "dft", "energy_above_hull_meV_per_atom": 0, "magnetic_order": "none"}, "notes_on_the_results": {"notes": ["The conductivity isn't settled, since at 600 K the calculated widths of its phonons are on average 11.1% of their frequencies, and we trust this perturbation theory only up to 8%. Without four-phonon scattering, whose calculated rates are unsure once they are so high, the mean width would be 6.7%. The fitted force constants give no imaginary phonon.", "The solution itself came to 0.79 W/(m K), as a mean over directions. That and the figures below may be far off, and count as no values. In our tests, crystals that were too anharmonic mostly came out at 0.4 to 0.9 times their measured conductivities, but CuI at 4 times. The force constants were fitted to the forces in 92 randomly displaced supercells, with Born charges found by perturbation theory with r²SCAN.", "By direction, the solution came to 0.96 W/(m K) in the plane of a and b, and 0.46 along c.", "The heat capacity is 2.08 MJ/(m³ K). In displacements as large as classical thermal motion's, the cubic forces are 26% of the harmonic ones. The strongest bonds set that figure, which says little of a loosely held atom. Over all the modes, most of which carry little heat, the phonons' widths are on average 11.1% of their frequencies, and would be 6.7% without four-phonon scattering. Four-phonon collisions make 27% of the scattering of those that carry the heat.", "Half of the heat is carried by phonons below 37 cm⁻¹, and nine tenths below 211, in a spectrum that reaches 802 and whose widest gap runs from 483 to 695. Half is carried by free paths of over 3.9 nm, in modes that hold 1.2% of the heat capacity. Half is carried by phonons that are faster than 1.7 km/s, and half by those that live longer than 2.2 ps. These medians follow whichever modes still carry the heat, so more scattering can raise them. Those figures are of the mean over directions. In the worst one, half of the heat is carried by modes that hold 0.44% of the heat capacity, and the carriers' velocities have a median component that way of 1.4 km/s, and their lifetimes a median of 3.4 ps. In the best, those are 0.83%, 1.4 km/s and 1.9 ps.", "By frequency, in steps of 100 cm⁻¹ from zero, the shares of the heat are 82, 7, 2, 1, 1, 0, 0 and 7%. By branch, counted from the lowest at each wavevector, the first 6 carry 21, 19, 22, 6, 5 and 2%, and the other 27 together 25%.", "These are the 8 modes with the largest shares of the heat on this mesh of 729 wavevectors, each with its number of equivalent wavevectors, its frequency, speed and lifetime, and their joint share: branch 3 at q = (1/9, 0, 0), ×6, 31 cm⁻¹, 3.9 km/s, 6.5 ps, 6.8%; branch 2 at q = (1/9, 0, 0), ×6, 16 cm⁻¹, 2.1 km/s, 12 ps, 3.9%; branch 3 at q = (1/9, 0, 1/3), ×6, 32 cm⁻¹, 3.6 km/s, 5.3 ps, 3.7%; branch 1 at q = (0, 1/9, 1/3), ×6, 16 cm⁻¹, 1.8 km/s, 19 ps, 3.3%; branch 1 at q = (1/9, 0, 0), ×6, 12 cm⁻¹, 1.7 km/s, 17 ps, 3.2%; branch 3 at q = (0, 1/9, 1/3), ×6, 35 cm⁻¹, 3.7 km/s, 3.6 ps, 2.7%; branch 2 at q = (0, 1/9, 1/3), ×6, 17 cm⁻¹, 1.9 km/s, 10 ps, 2.0%; branch 2 at q = (1/9, 0, 1/3), ×6, 20 cm⁻¹, 2.1 km/s, 6.9 ps, 1.7%. The modes nearest Γ also stand for the longer waves that the mesh misses, so their shares, and those of the lowest frequencies, depend on the mesh. The four-phonon rates are sampled at random, so the lifetime and share of a mode that is scattered mostly that way can be far off.", "It would be 35% higher without four-phonon scattering, the same with one isotope of each element, and the same by relaxation times, which treat every collision as resisting the flow. Tunnelling between modes gives 39% of it, or 0.31 W/(m K), which is left out of the shares of the heat above. Our own correction for the longest sound waves, which phono3py's mesh samples poorly, gives 8% of the conductivity. In grains of 100 nm, whose walls scatter every phonon, it is 0.74 W/(m K), or 94% as much. That includes 0.31 W/(m K) of tunnelling, which was calculated again with the walls' scattering added to the modes' widths. Of the heat in those grains, tunnelling aside, half is carried below 42 cm⁻¹ and nine tenths below 226, and the lowest three branches carry 58%. With tunnelling, the conductivity within such a grain is 0.90 W/(m K) along a, 0.90 along b and 0.43 along c. Tunnelling isn't calculated again for the mean values without four-phonon scattering and with one isotope of each element, but is held at 0.31 W/(m K).", "By the fitted force constants, the lowest optical mode at Γ is 66 cm⁻¹, moving the atoms mostly perpendicular to c, with 57% of its kinetic energy on Cs, 21% on Cd and 14% on Se; and the lowest mode of the waves that double the cell, at q = (0, 0, 3/2), is 39 cm⁻¹, moving the atoms mostly perpendicular to c, with 37% of its kinetic energy on Se, 35% on Cd and 22% on O. Under 40 cm⁻¹ the fit can be off by tens of cm⁻¹, and can hide a weak instability. A mode can be low because its atoms are heavy, so these shares needn't show which atom is held most loosely.", "At 600 K its phonons are strongly damped. Heat then also shifts their frequencies, which is left out, and can change the value by a third or more.", "A separate calculation of its harmonic spectrum, by frozen waves, found no imaginary mode at its own wavevectors."]}, "run_times": {"this_property": ["Drawing of randomly displaced supercells: 2 s on 4 vCPUs (AMD EPYC).", "r²SCAN single point, 44 runs: from 15 s (33 atoms, 6 k-points) to 27 s (33 atoms, 12 k-points) on 4 vCPUs (AMD EPYC), summing to 15 min.", "r²SCAN single point, 52 runs: from 7 s (44 atoms, 2×2×2 k-mesh) to 17 s (55 atoms, 12 k-points) on 16 vCPUs (AMD EPYC), summing to 9.6 min.", "r²SCAN DFPT permittivity and Born charges with their ground state (11 atoms, 4×4×4 k-mesh, further k-points of its own for the field's response): 12 s on 16 vCPUs (AMD EPYC).", "phono3py and FourPhonon, phonon Boltzmann transport with three-phonon scattering and randomly sampled four-phonon processes, after a fit of force constants to given forces (11 atoms, 729 three-phonon q-points): 2.3 min on 16 vCPUs (AMD EPYC).", "Together these used 4.2 vCPU-hours."]}}